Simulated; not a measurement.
{"formula": "CoNiCu", "space_group": "P3m1", "property": "band gap", "method": {"name": "HSE06, without phonons or spin–orbit coupling", "program": "dft", "known_error": "In our tests HSE06 closed several narrow gaps, of up to 0.3 eV, and an optical one of 0.75 eV. A zero can also be false where the real crystal has a lower symmetry."}, "notes": ["The remaining notes are on the crystal's structure and ground state.", "r²SCAN puts the magnetic metals Cr, Fe and Co too low in energy beside many of their compounds, so one that has been made can seem unstable, most of all where that element is among its competing phases.", "r²SCAN can give a metal moments that are too large, or that the real one lacks, and can choose the wrong order."], "values": {"band_gap_eV": 0.0}, "structure": {"cell": {"a": 2.476, "c": 6.195}, "sites": [["Co", "1a", 0, 0, 0], ["Ni", "1b", "1/3", "2/3", 0.3231], ["Cu", "1c", "2/3", "1/3", 0.659]], "relaxed_in": "r²SCAN", "starting_structure": "a calculated one from the Alexandria database"}, "ground_state": {"method": "r²SCAN", "program": "dft", "energy_above_hull_meV_per_atom": 83, "band_gap_eV": 0.0, "magnetic_order": "antiferromagnetic"}, "notes_on_the_results": {"notes": ["HSE06's result is from a start with a U on the d or f orbitals (but none in the result), which ends 10 meV per atom below the usual start, with no atom moved."]}, "run_times": {"this_property": ["HSE06 single point with band energies (6 atoms, 288 k-points, bands at 4 k-points, spin-polarised): 4.4 min on 16 vCPUs (Intel Xeon).", "HSE06 single point (6 atoms, 288 k-points, spin-polarised): 50 s on 16 vCPUs (Intel Xeon).", "HSE06 single point with band energies (6 atoms, 288 k-points, bands at 4 k-points, spin-polarised): 2.5 min on 16 vCPUs (Intel Xeon).", "Together these used 2.1 vCPU-hours."]}}